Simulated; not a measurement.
{"formula": "HfZrSnC", "space_group": "P-3m1", "property": "band gap", "method": {"name": "HSE06, without phonons or spin–orbit coupling", "program": "dft", "known_error": "In our tests HSE06 closed several narrow gaps, of up to 0.3 eV, and an optical one of 0.75 eV. A zero can also be false where the real crystal has a lower symmetry."}, "structure": {"cell": {"a": 3.35, "c": 14.562}, "sites": [["Hf", "2d", "1/3", "2/3", 0.0838], ["Zr", "2d", "1/3", "2/3", 0.4136], ["Sn", "2d", "1/3", "2/3", 0.7526], ["C", "1a", 0, 0, 0], ["C", "1b", 0, 0, 0.5]], "relaxed_in": "r²SCAN", "starting_structure": "a calculated one from the Open Quantum Materials Database"}, "values": {"band_gap_eV": 0.0, "band_gap_with_spin_orbit_eV": null}, "ground_state": {"method": "r²SCAN", "program": "dft", "energy_above_hull_meV_per_atom": 10, "band_gap_eV": 0.0, "band_gap_with_spin_orbit_eV": 0.0, "magnetic_order": "none"}, "notes_on_the_results": {"notes": ["HSE06 with spin–orbit coupling wasn't run, since so plain a metal would have no gap with it either."]}, "run_times": {"this_property": ["HSE06 single point with band energies (8 atoms, 144 k-points, bands at 6 k-points): 23 s on 16 vCPUs (AMD EPYC)."]}}